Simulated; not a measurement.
{"formula": "CrRuRh4", "space_group": "C2/m", "property": "band gap", "method": {"name": "HSE06, without phonons or spin–orbit coupling", "program": "dft", "known_error": "In our tests HSE06 closed several narrow gaps, of up to 0.3 eV, and an optical one of 0.75 eV. A zero can also be false where the real crystal has a lower symmetry."}, "notes": ["The remaining notes are on the crystal's structure and ground state.", "r²SCAN puts the magnetic metals Cr, Fe and Co too low in energy beside many of their compounds, so one that has been made can seem unstable, most of all where that element is among its competing phases.", "r²SCAN can give a metal moments that are too large, or that the real one lacks, and can choose the wrong order."], "structure": {"cell": {"a": 4.624, "b": 8.094, "c": 4.627, "beta": 109.34}, "sites": [["Cr", "2a", 0, 0, 0], ["Ru", "2d", 0, 0.5, 0.5], ["Rh", "4g", 0, 0.3371, 0], ["Rh", "4h", 0, 0.1654, 0.5]], "relaxed_in": "r²SCAN", "starting_structure": "a calculated one from the Alexandria database"}, "values": {"band_gap_eV": 0.0}, "ground_state": {"method": "r²SCAN", "program": "dft", "energy_above_hull_meV_per_atom": 58, "band_gap_eV": 0.0, "magnetic_order": "ferromagnetic"}, "notes_on_the_results": {"notes": ["Neither spin has a gap at the Fermi level in HSE06."]}, "run_times": {"this_property": ["HSE06 single point with band energies (6 atoms, 192 k-points, bands at 11 k-points, spin-polarised): 59 s on 16 vCPUs (AMD EPYC).", "HSE06 single point (6 atoms, 192 k-points, spin-polarised): 65 s on 16 vCPUs (Intel Xeon).", "Together these used 33 vCPU-minutes."]}}